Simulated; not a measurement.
{"formula": "Mg2CoRuGe2", "space_group": "Ibam", "property": "magnetic ground state among collinear orders", "method": {"name": "r²SCAN", "program": "dft", "known_error": "On metals of V to Ni other than oxides and halides in our tests, it told rightly whether a magnet has a net moment or is an antiferromagnet in 82 of 96, made strong magnets' net moments 14% too large on average, and gave moments to 13 of 22 that have no magnetic order. Its competing phases and elements may have used any of our builds. Put on one zero, their energies agreed within 0.13 meV per atom in nine of ten, but about one magnetic run in fifty ended in another state."}, "notes": ["The moments are spins alone, and a site's is that within a sphere whose radius is about 0.4 of its atom's shortest bond.", "r²SCAN puts the magnetic metals Cr, Fe and Co too low in energy beside many of their compounds, so one that has been made can seem unstable, most of all where that element is among its competing phases.", "Plain r²SCAN's moments in the antiferromagnetic metals that we tested were about right where the measured ones are large, but 1 to 2 μB too high where those are about 2 μB or less. Plain r²SCAN also gives moments, small or large, to many metals that have no magnetic order."], "caution": "Some of these results are doubtful; see the notes after them.", "values": {"magnetic_order": "antiferromagnetic", "kind_of_order_is_decided_in_this_method": true, "net_moment_μB_per_formula_unit": 0.0, "site_moments_μB": {"Co": [0.53, -0.53]}, "list_of_orders": [{"order": "the ground state's order (spins opposed in none of the Co–Co pairs at 2.91 Å, all at 5.68 Å and half at 6.59 Å)", "energy_meV_per_magnetic_atom": -5.0}, {"order": "spins opposed in none of the Co–Co pairs at 2.91 Å, none at 5.68 Å and all at 6.59 Å", "energy_meV_per_magnetic_atom": -0.4}, {"order": "parallel spins", "energy_meV_per_magnetic_atom": 0}, {"order": "no moments", "energy_meV_per_magnetic_atom": 17.8}, {"order": "spins opposed in all of the Co–Co pairs at 2.91 Å, all at 5.68 Å and half at 6.59 Å (0.3 μB on Co)", "energy_meV_per_magnetic_atom": 18.5}]}, "structure": {"cell": {"a": 5.678, "b": 11.891, "c": 5.821}, "sites": [["Mg", "8j", 0.2489, 0.1569, 0], ["Co", "4a", 0, 0, 0.25], ["Ru", "4b", 0.5, 0, 0.25], ["Ge", "8j", 0.2403, 0.8892, 0]], "relaxed_in": "r²SCAN", "starting_structure": "a calculated one from the Alexandria database"}, "ground_state": {"method": "r²SCAN", "program": "dft", "energy_above_hull_meV_per_atom": 2}, "notes_on_the_results": {"notes": ["By their coarse meshes of k-points, the list's energies can be several meV off.", "Spins are parallel out to 2.91 Å, and opposed in all of the Co–Co pairs at 5.68 Å and in none at 5.82 Å. The spins form alternating (110) layers, 5.1 Å apart.", "This is the lowest state found from nine collinear starts. The list's distances and energies, per Co, are from rougher runs with fewer k-points, on the structure relaxed from parallel spins. With the two compared states relaxed and with the full k-points, this state lies 4.4 meV per Co below parallel spins."]}}